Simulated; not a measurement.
{"formula": "NiFeTe3", "space_group": "P-6c2", "property": "altermagnetism and spin splitting", "method": {"name": "r²SCAN", "program": "dft", "known_error": "Its classing of a given order agreed with a second analysis for all 137 antiferromagnets in our tests, so it is as sure as the calculated order and structure."}, "notes": ["The values leave out spin–orbit coupling.", "The remaining notes are on the crystal's structure and ground state.", "r²SCAN can give a metal moments that are too large, or that the real one lacks, and can choose the wrong order."], "caution": "The crystal's structure or ground state is in some doubt; see the notes after the results.", "structure": {"cell": {"a": 6.892, "c": 5.379}, "sites": [["Ni", "2a", 0, 0, 0], ["Fe", "2c", "1/3", "2/3", 0], ["Te", "6k", 0.3351, 0.0117, 0.25]], "relaxed_in": "r²SCAN", "starting_structure": "a calculated one from the Alexandria database"}, "values": {"is_altermagnet": false, "largest_spin_moment_within_a_sphere_μB": 2.93, "best_other_order_less_best_altermagnet_meV_per_magnetic_atom": -94}, "ground_state": {"method": "r²SCAN", "program": "dft", "energy_above_hull_meV_per_atom": 114, "magnetic_order": "antiferromagnetic"}, "notes_on_the_results": {"notes": ["In the calculated order, spins are parallel out to 5.38 Å, and opposed in 2/3 of the Fe–Fe pairs at 6.89 Å and in 2/3 at 7.40 Å. The real crystal's pattern can be another.", "It isn't an altermagnet, since a translation takes one spin's atoms to the other's, which makes the two spins' bands the same at every k-point. Of the orders that were searched, the best altermagnet lies 94 meV per Fe higher. That compares the best order of each sort on the structure and k-points of the search's rougher runs, and so leaves out what each gains by relaxing.", "The remaining notes are on the crystal's structure and ground state.", "In its magnetic order, a distortion strains the crystal by up to 0.4% and shifts atoms by up to 0.02 Å, which is averaged out in the structure that is given."]}}